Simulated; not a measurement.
{"formula": "SbNH3F6", "space_group": "C2/c", "property": "electric field gradients and quadrupole couplings", "method": {"name": "r²SCAN+rVV10", "program": "dft", "known_error": "In our tests on 74 crystals, 83 quadrupole couplings of various elements lay typically 10% from the measured ones, and within 25% four times in five, though small ones can be far off."}, "notes": ["The gradients are for atoms at rest. Vzz is the tensor's principal value of largest size. A coupling is the size of eQVzz/h, for the isotope's tabulated quadrupole moment Q (Stone, IAEA, INDC(NDS)-0833, 2021). A site's number counts its element's sites in the structure's order.", "Spin–orbit coupling is left out, which can move the gradients at and beside Sb. In our tests it moved some heavy elements' by next to nothing, and Bi's in Bi₂Se₃ by over half.", "Our tests had no ²H, and no ¹⁴N in a molecule. Where water or a CH₃, NH₃ or NH₄ group turns, a measured coupling is an average, and can be far smaller.", "The remaining notes are on the crystal's structure and ground state.", "In a crystal of molecules, the gap in r²SCAN+rVV10 was typically 35 to 45% narrower than by G₀W₀ in our tests."], "values": {"sites": {"Sb1": {"Vzz_1e21_V_per_m2": -4.7, "asymmetry": 0.42, "Vzz_axis": "at 20° to its shortest bond (to F)", "isotope": "121Sb", "quadrupole_coupling_size_MHz": 61.8, "highest_NQR_line_MHz": 17.9}, "Sb2": {"Vzz_1e21_V_per_m2": -1.24, "asymmetry": 0.49, "Vzz_axis": "at 45° to its shortest bond (to F)", "isotope": "121Sb", "quadrupole_coupling_size_MHz": 16.2, "highest_NQR_line_MHz": 4.67}, "N": {"Vzz_1e21_V_per_m2": 8.55, "asymmetry": 0.02, "isotope": "14N", "quadrupole_coupling_size_MHz": 4.23, "highest_NQR_line_MHz": 3.19}, "H1": {"Vzz_1e21_V_per_m2": 2.56, "asymmetry": 0.11, "isotope": "2H", "quadrupole_coupling_size_MHz": 0.177, "highest_NQR_line_MHz": 0.137}, "H2": {"Vzz_1e21_V_per_m2": 2.54, "asymmetry": 0.1, "isotope": "2H", "quadrupole_coupling_size_MHz": 0.176, "highest_NQR_line_MHz": 0.136}, "H3": {"Vzz_1e21_V_per_m2": 2.68, "asymmetry": 0.11, "isotope": "2H", "quadrupole_coupling_size_MHz": 0.185, "highest_NQR_line_MHz": 0.144}, "F1": {"Vzz_1e21_V_per_m2": 16.5, "asymmetry": 0.08}, "F2": {"Vzz_1e21_V_per_m2": 15.7, "asymmetry": 0.04}, "F3": {"Vzz_1e21_V_per_m2": 16.4, "asymmetry": 0.1}, "F4": {"Vzz_1e21_V_per_m2": 14.9, "asymmetry": 0.02}, "F5": {"Vzz_1e21_V_per_m2": 15.7, "asymmetry": 0.02}, "F6": {"Vzz_1e21_V_per_m2": 16.8, "asymmetry": 0.02}}}, "structure": {"cell": {"a": 7.235, "b": 12.284, "c": 10.318, "beta": 91.67}, "sites": [["Sb", "4a", 0, 0, 0], ["Sb", "4e", 0, 0.345, 0.25], ["N", "8f", 0.0162, 0.337, 0.681], ["H", "8f", 0.0125, 0.2575, 0.6472], ["H", "8f", 0.0864, 0.3818, 0.8666], ["H", "8f", 0.1445, 0.3704, 0.6644], ["F", "8f", 0.0205, 0.116, 0.6212], ["F", "8f", 0.0845, 0.3393, 0.4258], ["F", "8f", 0.1051, 0.0941, 0.3781], ["F", "8f", 0.1658, 0.4588, 0.2131], ["F", "8f", 0.1848, 0.2438, 0.2056], ["F", "8f", 0.2394, 0.0517, 0.0497]], "relaxed_in": "r²SCAN+rVV10", "starting_structure": "a calculated one from the Materials Project"}, "ground_state": {"method": "r²SCAN+rVV10", "program": "dft", "energy_above_hull_meV_per_atom": 39, "magnetic_order": "none"}, "notes_on_the_results": {"notes": ["By Löwdin's projections, Sb1's p orbital along the axis of Vzz holds 0.49 electrons, and the two across it 0.48 each on average; Sb2's p orbital along the axis of Vzz holds 0.49 electrons, and the two across it 0.49 each on average. These counts move charge from anions to cations, so they compare only between sites with like neighbours, and to about 0.03 electron. In our tests an imbalance of under 0.2 electron followed the gradient poorly."]}, "run_times": {"this_property": ["r²SCAN+rVV10 single point with electric field gradients (44 atoms, 81 k-points): 12 s on 16 vCPUs (AMD EPYC).", "r²SCAN+rVV10 single point (44 atoms, 81 k-points): 42 s on 16 vCPUs (Intel Xeon).", "Together these used 14 vCPU-minutes."]}}